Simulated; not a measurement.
{"material": "amorphous SiO₂/largely crystalline HfO₂ with an oxide layer of 50% Ba and 50% W", "family": "dipole layers between amorphous silica and largely crystalline hafnia", "design": {"dopant": "Ba", "codopant": "W", "share": 50}, "added_cations_1e14_per_cm2": {"Ba": 3.63, "W": 3.63}, "method": "Learned potentials made this structure. NEP89 quenched the two films, and PET-MAD relaxed them, and then, with every mass set to 25 u, melted the middle of the stack at 5000 K, held it at 3200 K for 4.5 ps, cooled it to 1400 K in 9 ps and then to 100 K, and relaxed it. r²SCAN at 500 eV (PAW, Γ point, dipole correction) then relaxed it for up to 12 steps, towards 0.12 eV/Å. Atoms tagged 0 stayed where the potentials put them, and those tagged 2 moved as one body. The undoped stacks' and crystalline oxides' values were calculated beforehand in the DFT code, with the same PAW files. A threshold shift is the vacuum step of a blank, which is the same stack with a layer of HfO₂, less this stack's.", "check_against_measurements": "This method missed its check: for six elements, differences between mean shifts were 0.32 V off, where 0.25 was allowed and predicting no change gives 0.44. That supports a large change's direction, and not its size. The other quantities are unchecked. No measured shift was compared for Ba. No measured shift was compared for W.", "limits": "There is no silicon channel, gate metal or fixed charge, and the layer was put at the interface by hand. The potentials have no explicit long-range electrostatics. PET-MAD's energies favour large dipoles more than r²SCAN's do, so it probably exaggerates differences between layers. The slab's free faces can set its gap. The melt's height is fixed by an assumed volume for each oxide, which the added thickness mostly repeats.", "note": "This is one small glass. Its step scatters from glass to glass by 0.6 to 1.2 V, depending on the layer, so only the mean of many is a prediction. A state's shares are as the DFT code divides it among the atoms, and another division would give other shares.", "zero_of_the_shifts": "The blank only adds HfO₂ to HfO₂, which should shift nothing, yet its vacuum step lies 0.26 ± 0.05 V from that of the stack with no layer, for an unknown cause. So the zero of these shifts is unsure by about that much, and those from the blank were mostly more negative than the measured ones.", "threshold_shift_of_all_cells_V": {"mean": -0.804, "standard_error": 0.086, "cells": 128, "mean_from_the_stack_with_no_layer": -0.54}, "r2SCAN": {"vacuum_step_hafnia_less_silica_eV": 2.016, "slab_gap_eV": 1.472, "highest_filled_state_shares": {"Si": 0.0, "O": 0.95, "Hf": 0.05, "W": 0.0, "Ba": 0.0}, "lowest_empty_state_shares": {"Si": 0.02, "O": 0.4, "Hf": 0.0, "W": 0.57, "Ba": 0.01}, "threshold_shift_V": -4.037, "largest_force_left_eV_per_angstrom": 0.098, "dopants": {"Ba": {"effective_coordination_number": 3.57, "oxygen_bond_angstrom": 2.547, "share_of_its_oxygens_on_Si": 0.21, "share_of_its_oxygens_on_Hf": 0.43}, "W": {"effective_coordination_number": 3.9, "oxygen_bond_angstrom": 1.786, "share_of_its_oxygens_on_Si": 0.31, "share_of_its_oxygens_on_Hf": 0.19}}, "Si_O_Si_bridges": 44, "oxygens_on_one_Si": 8, "O_O_bonds": 0}, "structure_from_the_learned_potentials": {"cell_angstrom": [10.5, 10.5, 30.0], "elements": "Si O O Si O O Si O O O O O O O O O O O Si Si O Si O O O O Si Si O O Si O O Si Si O Si O Si Si O O O O Si Si O O O O O O O Si Si O O O Si Si Si O O Si O O O Si O O O Si O Hf Hf O Hf O O O Hf O O Hf O O O O O O Hf Hf Hf O O O O Hf O Hf Hf O O Hf Hf O O Hf O Hf Hf O Hf O Hf O Hf O O O O O Hf O O Hf O O O Hf O O O O O O O O O O O Hf O Hf O O O W O O Ba O Ba O O O O O Ba O O Ba W W O O W O", "tags": "110110010111001001101111011001000100010100000111100100100011011010001010111222122112212221121211222211121221122221121111221122121121211221221112111111111111111111111111", "positions_angstrom": [[4.65, 8.04, 10.148], [3.551, 6.934, 9.536], [6.627, 9.704, 5.328], [9.101, 2.871, 11.877], [7.793, 6.767, 12.019], [6.718, 4.893, 7.522], [4.509, 2.993, 8.235], [5.881, 2.937, 9.112], [7.6, 8.615, 7.619], [0.705, 8.83, 15.094], [5.64, 5.275, 11.942], [7.015, 10.47, 9.631], [5.556, 5.339, 5.184], [1.045, 4.351, 5.845], [4.121, 9.528, 9.693], [8.348, 3.036, 8.185], [1.243, 9.675, 5.459], [7.447, 4.954, 9.97], [0.4, 8.793, 13.457], [0.204, 8.68, 6.235], [4.55, 7.665, 11.721], [7.096, 0.4, 11.213], [1.257, 7.672, 12.77], [6.244, 0.864, 14.11], [4.457, 6.346, 7.304], [8.214, 1.52, 11.518], [4.303, 6.145, 12.383], [7.862, 9.688, 6.404], [9.864, 2.401, 6.148], [9.909, 3.198, 10.43], [4.021, 10.445, 8.344], [7.293, 3.114, 5.736], [2.915, 6.08, 5.211], [0.33, 2.211, 9.503], [3.371, 5.82, 8.367], [4.822, 3.277, 6.655], [7.117, 3.914, 8.765], [10.132, 0.816, 8.939], [1.555, 5.878, 6.101], [7.202, 5.293, 11.556], [3.652, 4.265, 8.784], [3.831, 10.454, 5.224], [1.917, 5.953, 7.682], [3.85, 1.557, 8.434], [6.113, 4.17, 6.183], [1.494, 0.134, 11.431], [6.229, 7.94, 9.708], [9.322, 8.445, 13.333], [5.614, 0.917, 11.624], [1.891, 1.73, 6.077], [5.171, 9.845, 7.363], [1.36, 1.576, 10.641], [8.015, 0.734, 6.893], [0.844, 2.901, 6.581], [7.824, 8.184, 12.848], [9.223, 9.119, 5.726], [2.683, 10.059, 7.509], [0.941, 3.118, 8.195], [10.322, 9.705, 9.178], [7.419, 8.947, 9.192], [2.395, 0.167, 6.022], [5.568, 9.865, 16.518], [7.358, 9.468, 11.96], [8.362, 2.306, 6.714], [1.001, 9.512, 10.306], [4.749, 7.971, 5.305], [0.517, 7.113, 5.843], [4.431, 6.442, 5.69], [9.005, 8.877, 9.734], [0.293, 8.938, 7.842], [0.633, 10.296, 12.774], [5.069, 9.499, 5.764], [10.294, 0.4, 21.238], [8.944, 0.378, 19.645], [1.102, 4.193, 17.471], [3.672, 9.134, 22.996], [4.789, 7.386, 23.285], [6.154, 0.383, 24.757], [5.146, 5.529, 19.204], [3.67, 5.64, 22.997], [4.787, 0.385, 23.282], [9.617, 3.903, 17.494], [4.978, 2.35, 19.094], [7.453, 9.128, 24.386], [3.672, 2.137, 22.995], [7.988, 5.683, 19.216], [8.922, 5.632, 22.997], [6.198, 2.129, 22.799], [8.597, 0.379, 24.808], [6.243, 4.995, 15.871], [8.988, 7.466, 19.505], [2.204, 9.133, 24.39], [1.255, 5.673, 20.642], [3.348, 3.887, 24.809], [2.593, 5.512, 18.907], [5.032, 3.877, 21.207], [8.597, 3.877, 24.807], [4.786, 3.888, 23.283], [8.602, 7.381, 24.814], [7.449, 2.128, 24.383], [6.312, 2.078, 20.626], [10.299, 7.333, 21.122], [2.178, 2.866, 18.675], [2.201, 2.135, 24.385], [3.963, 7.213, 19.216], [0.905, 3.886, 24.759], [8.923, 9.128, 22.996], [1.168, 9.24, 20.722], [4.445, 9.587, 14.045], [10.041, 7.38, 23.288], [10.037, 3.88, 23.283], [0.952, 9.124, 22.806], [7.452, 5.63, 24.386], [10.26, 2.006, 19.269], [6.252, 9.178, 20.629], [3.353, 7.388, 24.816], [1.2, 2.155, 20.614], [7.79, 2.036, 19.083], [8.166, 10.359, 15.759], [4.869, 8.968, 19.124], [6.2, 9.127, 22.802], [6.16, 7.381, 24.759], [3.823, 3.924, 19.554], [2.36, 3.901, 20.996], [6.155, 3.884, 24.757], [2.201, 5.636, 24.389], [2.199, 0.386, 20.28], [0.948, 2.129, 22.801], [7.502, 3.822, 20.881], [9.003, 3.83, 19.444], [6.199, 5.631, 22.801], [2.013, 8.338, 17.682], [0.95, 5.629, 22.803], [10.298, 3.899, 21.101], [7.797, 9.171, 19.135], [3.347, 0.387, 24.807], [8.921, 2.128, 22.993], [4.997, 7.306, 21.089], [0.91, 7.38, 24.764], [0.906, 0.385, 24.758], [7.547, 0.369, 21.028], [6.525, 5.629, 20.707], [7.525, 7.449, 20.938], [10.037, 0.38, 23.284], [3.041, 0.087, 11.888], [0.039, 5.56, 19.112], [3.698, 1.845, 13.917], [4.664, 5.687, 15.807], [1.198, 6.033, 16.2], [3.511, 4.406, 16.205], [3.619, 0.495, 18.053], [2.963, 5.436, 11.916], [0.971, 6.511, 10.759], [0.999, 3.067, 15.915], [2.324, 7.554, 20.456], [9.7, 7.63, 17.332], [4.444, 6.966, 17.025], [10.32, 9.244, 19.29], [1.95, 3.759, 13.814], [5.085, 0.38, 21.163], [4.314, 6.238, 14.033], [9.024, 2.469, 15.594], [4.443, 0.527, 13.07], [6.604, 9.895, 15.144], [6.891, 8.253, 14.196], [8.068, 4.108, 12.246], [0.783, 7.716, 16.593], [10.086, 2.758, 13.098]]}, "structure_after_r2SCAN": {"cell_angstrom": [10.5, 10.5, 30.0], "elements": "Si O O Si O O Si O O O O O O O O O O O Si Si O Si O O O O Si Si O O Si O O Si Si O Si O Si Si O O O O Si Si O O O O O O O Si Si O O O Si Si Si O O Si O O O Si O O O Si O Hf Hf O Hf O O O Hf O O Hf O O O O O O Hf Hf Hf O O O O Hf O Hf Hf O O Hf Hf O O Hf O Hf Hf O Hf O Hf O Hf O O O O O Hf O O Hf O O O Hf O O O O O O O O O O O Hf O Hf O O O W O O Ba O Ba O O O O O Ba O O Ba W W O O W O", "tags": "110110010111001001101111011001000100010100000111100100100011011010001010111222122112212221121211222211121221122221121111221122121121211221221112111111111111111111111111", "positions_angstrom": [[4.656, 8.037, 10.131], [3.56, 6.934, 9.522], [6.627, 9.704, 5.328], [9.109, 2.877, 11.843], [7.776, 6.755, 11.974], [6.718, 4.893, 7.522], [4.509, 2.993, 8.235], [5.884, 2.933, 9.094], [7.6, 8.615, 7.619], [0.502, 9.052, 15.003], [5.616, 5.255, 11.888], [7.028, 10.474, 9.62], [5.556, 5.339, 5.184], [1.045, 4.351, 5.845], [4.122, 9.523, 9.677], [8.348, 3.036, 8.185], [1.243, 9.675, 5.459], [7.439, 4.956, 9.952], [0.521, 8.968, 13.374], [0.204, 8.68, 6.235], [4.576, 7.658, 11.687], [7.114, 0.397, 11.213], [1.662, 8.061, 12.785], [6.331, 0.806, 14.05], [4.457, 6.346, 7.304], [8.225, 1.527, 11.478], [4.31, 6.161, 12.376], [7.862, 9.688, 6.404], [9.864, 2.401, 6.148], [9.886, 3.193, 10.382], [4.021, 10.445, 8.344], [7.293, 3.114, 5.736], [2.915, 6.08, 5.211], [0.334, 2.22, 9.492], [3.371, 5.82, 8.367], [4.822, 3.277, 6.655], [7.117, 3.914, 8.765], [10.142, 0.823, 8.916], [1.555, 5.878, 6.101], [7.183, 5.284, 11.544], [3.652, 4.265, 8.784], [3.831, 10.454, 5.224], [1.917, 5.953, 7.682], [3.85, 1.557, 8.434], [6.113, 4.17, 6.183], [1.548, 0.204, 11.401], [6.234, 7.944, 9.678], [9.602, 8.282, 12.883], [5.628, 0.878, 11.622], [1.891, 1.73, 6.077], [5.171, 9.845, 7.363], [1.423, 1.621, 10.568], [8.015, 0.734, 6.893], [0.844, 2.901, 6.581], [7.996, 8.175, 12.767], [9.223, 9.119, 5.726], [2.683, 10.059, 7.509], [0.941, 3.118, 8.195], [10.344, 9.718, 9.185], [7.434, 8.953, 9.199], [2.395, 0.167, 6.022], [5.713, 9.872, 16.445], [7.454, 9.465, 11.929], [8.362, 2.306, 6.714], [1.038, 9.559, 10.29], [4.749, 7.971, 5.305], [0.517, 7.113, 5.843], [4.431, 6.442, 5.69], [9.024, 8.886, 9.716], [0.293, 8.938, 7.842], [0.591, 10.483, 12.697], [5.069, 9.499, 5.764], [10.0, 0.621, 21.012], [8.653, 0.608, 19.425], [0.834, 4.459, 17.39], [3.36, 9.357, 22.788], [4.478, 7.608, 23.076], [5.843, 0.606, 24.549], [4.865, 5.744, 18.991], [3.359, 5.862, 22.788], [4.476, 0.607, 23.074], [9.338, 4.171, 17.306], [4.713, 2.585, 18.864], [7.141, 9.351, 24.177], [3.36, 2.36, 22.786], [7.719, 5.918, 19.035], [8.611, 5.854, 22.788], [5.887, 2.352, 22.59], [8.285, 0.601, 24.599], [6.258, 5.236, 15.94], [8.667, 7.714, 19.334], [1.893, 9.356, 24.181], [0.974, 5.891, 20.487], [3.036, 4.109, 24.6], [2.316, 5.724, 18.663], [4.739, 4.095, 20.988], [8.285, 4.1, 24.598], [4.475, 4.11, 23.074], [8.29, 7.603, 24.605], [7.138, 2.351, 24.175], [6.023, 2.302, 20.429], [10.002, 7.558, 20.903], [1.905, 3.075, 18.483], [1.89, 2.358, 24.176], [3.663, 7.435, 19.053], [0.594, 4.108, 24.55], [8.612, 9.351, 22.788], [0.858, 9.46, 20.525], [4.591, 9.401, 13.932], [9.729, 7.603, 23.08], [9.725, 4.103, 23.075], [0.641, 9.346, 22.597], [7.14, 5.852, 24.177], [9.98, 2.237, 19.046], [5.956, 9.412, 20.433], [3.042, 7.61, 24.607], [0.9, 2.37, 20.427], [7.499, 2.267, 18.856], [8.302, 10.567, 15.803], [4.577, 9.176, 18.916], [5.889, 9.349, 22.593], [5.848, 7.603, 24.55], [3.55, 4.14, 19.346], [2.07, 4.125, 20.785], [5.844, 4.106, 24.548], [1.89, 5.858, 24.18], [1.896, 0.597, 20.06], [0.637, 2.351, 22.592], [7.21, 4.047, 20.677], [8.703, 4.05, 19.267], [5.888, 5.853, 22.592], [1.801, 8.532, 17.602], [0.638, 5.852, 22.594], [10.001, 4.112, 20.897], [7.492, 9.397, 18.921], [3.036, 0.609, 24.599], [8.61, 2.35, 22.784], [4.698, 7.518, 20.874], [0.599, 7.602, 24.555], [0.594, 0.608, 24.55], [7.259, 0.6, 20.804], [6.231, 5.854, 20.512], [7.225, 7.686, 20.751], [9.726, 0.602, 23.075], [3.074, 0.148, 11.9], [-0.199, 5.726, 18.921], [3.742, 1.586, 14.163], [4.639, 5.827, 15.792], [1.033, 6.262, 16.055], [3.519, 4.495, 16.098], [3.39, 0.7, 17.93], [2.955, 5.451, 11.945], [0.966, 6.636, 11.053], [0.767, 3.372, 15.767], [2.023, 7.756, 20.281], [9.466, 7.784, 17.162], [4.246, 7.183, 16.856], [10.028, 9.469, 19.064], [2.052, 3.574, 13.856], [4.784, 0.61, 20.919], [4.403, 6.316, 13.986], [8.765, 2.815, 15.49], [4.513, 0.421, 13.127], [6.827, 9.925, 15.156], [7.281, 8.292, 14.22], [8.042, 4.089, 12.222], [0.577, 7.913, 16.503], [10.127, 2.794, 13.022]]}, "run_times": ["melt and quench of 2 cells with the learned potential PET-MAD, 64 runs (168 atoms): 2,217 to 6,016 s each on 4 vCPUs (AMD EPYC, Intel Xeon).", "r²SCAN relaxation, 128 runs (168 atoms): 144 to 1,282 s each on 16 vCPUs (AMD EPYC, Intel Xeon).", "HSE06 single point, 4 runs (168 atoms): 447 to 1,241 s each on 16 vCPUs (AMD EPYC, Intel Xeon)."]}